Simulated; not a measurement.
{"formula": "ZnMnZrS4", "space_group": "Imma", "property": "orbital make-up of the electronic states", "method": {"name": "r²SCAN, with Löwdin's projections of the states", "program": "our DFT code", "known_error": "In our tests on 61 crystals, our DFT code and VASP agreed within 0.05 eV on a centre and 1 point on a share nine times in ten, but another choice of orbitals often changes a share by 10 to 60% of itself, and typically moves a centre by 0.1 eV, or by 0.3 for an early metal's d and 0.7 for a metal's p."}, "notes": ["Our DFT code projects the states on free atoms' orbitals, made orthogonal by Löwdin's method, and our own script averages over energy, so counts and shares are approximate.", "A shell's centre is the mean energy of the middle 80% of its filled states, over all its element's atoms, and its marks are the means around their 10% and 90% points. Its count includes its share of the bonds, so a formally empty shell has one too.", "In our tests against measurement (in arXiv:1505.05245 and arXiv:2007.11150), r²SCAN put the d states of Zn and Cd 1.6 to 3.2 eV too high.", "Energies are from the Fermi level, and states are counted down to −12 eV, or −17 for Zn 3d, Zr 4d and S 3p. A shell may have gaps between its marks, so its centre is a mean and needn't be a level. Weight in a distant band can pull a mark far out, and the centre too.", "Densities of states are of both spins, and are converged to about 5%, except beside narrow peaks and in dips. Those at the Fermi level are averaged over about 0.1 eV, so beside a steep edge they take in its tail.", "The rest of the states lies in shells that aren't named, such as most elements' outer s, or in no orbital, as between the atoms. Most metals' empty p shells aren't projected on, so their neighbours' counts and shares take in part of that weight.", "The remaining notes are on the crystal's structure and ground state.", "r²SCAN can give a metal moments that are too large, or that the real one lacks, and can choose the wrong order."], "caution": "The crystal's structure or ground state is in some doubt; see the notes after the results.", "values": {"filled_shells": {"Zn 3d": {"electrons_per_atom": 10.0, "centre_eV": -7.28, "lower_mark_eV": -7.4, "upper_mark_eV": -6.6}, "Mn 3d": {"electrons_per_atom": 5.3, "centre_eV": -2.93, "lower_mark_eV": -4.4, "upper_mark_eV": -0.9}, "Zr 4d": {"electrons_per_atom": 2.5, "centre_eV": null, "lower_mark_eV": null, "upper_mark_eV": -1.9}, "S 3p": {"electrons_per_atom": 4.9, "centre_eV": -3.37, "lower_mark_eV": -5.5, "upper_mark_eV": -1.5}}, "states_at_the_fermi_level_per_eV_per_atom": 0.062, "mean_states_per_eV_per_atom_in_ranges_from_the_fermi_level": {"−1.5 to 0 eV": 0.25, "−0.3 to 0 eV": 0.14, "0 to 0.3 eV": 0.049, "0 to 1.5 eV": 0.23}, "shares_at_the_fermi_level_percent": {"S 3p": 40, "Zr 4d": 28, "Mn 3d": 23, "the rest": 8}, "states_at_the_fermi_level_per_eV_per_atom_of_its_element": {"Zn 3d": 0.002, "Mn 3d": 0.1, "Zr 4d": 0.12, "S 3p": 0.043}}, "structure": {"cell": {"a": 7.314, "b": 7.418, "c": 10.545}, "sites": [["Zn", "4e", 0, 0.25, 0.6413], ["Mn", "4c", 0.25, 0.25, 0.25], ["Zr", "4a", 0, 0, 0], ["S", "8h", 0, 0.0142, 0.2421], ["S", "8i", 0.2444, 0.25, 0.0001]], "relaxed_in": "r²SCAN", "starting_structure": "a calculated one from the Alexandria database"}, "ground_state": {"method": "r²SCAN", "program": "our DFT code", "energy_above_hull_meV_per_atom": 52, "magnetic_order": "antiferromagnetic"}, "notes_on_the_results": {"notes": ["Part of Zr 4d lies far down, among the s bands, which pull its lower mark down to −11.3 eV, and can pull its centre too, which comes out at −4.39 eV, so neither is given as a value.", "Within 1.5 eV of the Fermi level the density of states, per eV and atom and averaged over about 0.1 eV, is highest (0.63) at the upper end of that range. Within 1.5 eV of the Fermi level it is lowest (0.010) at −1.00 eV.", "The remaining notes are on the crystal's structure and ground state.", "The ground state's bands, in r²SCAN, touch or overlap only slightly, and that functional can close a real gap."]}, "run_times": {"this_property": ["Our DFT code, r²SCAN single point with density of states (28 atoms, 100 k-points, 567-point k-mesh for the density of states, spin-polarised): 87 s on 16 vCPUs (AMD EPYC)."]}}